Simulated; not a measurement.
{"formula": "RbTlHfSe3", "space_group": "P2_1/m", "property": "electric field gradients and quadrupole couplings", "method": {"name": "r²SCAN+rVV10", "program": "dft", "known_error": "In our tests on 74 crystals, 83 quadrupole couplings of various elements lay typically 10% from the measured ones, and within 25% four times in five, though small ones can be far off."}, "notes": ["The gradients are for atoms at rest. Vzz is the tensor's principal value of largest size. A coupling is the size of eQVzz/h, for the isotope's tabulated quadrupole moment Q (Stone, IAEA, INDC(NDS)-0833, 2021). A site's number counts its element's sites in the structure's order.", "Spin–orbit coupling is left out, which can move the gradients at and beside Tl and Hf. In our tests it moved some heavy elements' by next to nothing, and Bi's in Bi₂Se₃ by over half.", "We haven't compared a gradient at Tl with measurement, so the known error doesn't cover it.", "The remaining notes are on the crystal's structure and ground state.", "The gap in r²SCAN+rVV10 is typically 20 to 30% too narrow, by our tests."], "values": {"sites": {"Rb": {"Vzz_1e21_V_per_m2": -7.22, "asymmetry": 0.07, "Vzz_axis": "at 40° to its shortest bond (to Se)", "isotope": "87Rb", "quadrupole_coupling_size_MHz": 23.3, "highest_NQR_line_MHz": 11.7}, "Tl": {"Vzz_1e21_V_per_m2": -10.1, "asymmetry": 0.15}, "Hf": {"Vzz_1e21_V_per_m2": -5.06, "asymmetry": 0.58, "isotope": "177Hf", "quadrupole_coupling_size_MHz": 412, "highest_NQR_line_MHz": 85.1}, "Se1": {"Vzz_1e21_V_per_m2": 6.59, "asymmetry": 0.4}, "Se2": {"Vzz_1e21_V_per_m2": -3.86, "asymmetry": 0.27}, "Se3": {"Vzz_1e21_V_per_m2": 2.63, "asymmetry": 0.29}}}, "structure": {"cell": {"a": 8.497, "b": 3.938, "c": 10.531, "beta": 97.77}, "sites": [["Rb", "2e", 0.0917, 0.25, 0.1702], ["Tl", "2e", 0.7524, 0.25, 0.5], ["Hf", "2e", 0.4046, 0.25, 0.8319], ["Se", "2e", 0.1409, 0.25, 0.6856], ["Se", "2e", 0.4701, 0.25, 0.2922], ["Se", "2e", 0.6868, 0.25, 0.011]], "relaxed_in": "r²SCAN+rVV10", "starting_structure": "a calculated one, made by putting other elements into a structure from the Materials Project or the Crystallography Open Database and relaxing it with the learned potential PET-OMat"}, "ground_state": {"method": "r²SCAN+rVV10", "program": "dft", "energy_above_hull_meV_per_atom": 0, "magnetic_order": "none"}, "run_times": {"this_property": ["r²SCAN+rVV10 single point with electric field gradients (12 atoms, 120 k-points): 14 s on 16 vCPUs (Intel Xeon)."]}}